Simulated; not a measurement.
{"formula": "Ba2Au4Zn3Al", "space_group": "P-4m2", "property": "optical response and colour of a metal", "method": {"name": "r²SCAN", "program": "dft", "known_error": "In our tests on 21 metals, its reflectance near 633 nm missed the measured one by 4 percentage points in the median, but by 19 to 28 in copper, TiN and AuAl₂, and in an earlier test by 38 in VN."}, "notes": ["The spectrum is that of independent particles, without local fields or spin–orbit coupling. The free electrons' damping isn't calculated, but taken as 0.1 eV. The transitions between bands are smeared by 0.1 eV, and their lifetimes, which would smooth peaks and dips, are left out.", "A reflectance is a flat surface's at normal incidence, and the colour is that of its mirror reflection in daylight. They and ε are means over polarisations. The film is free-standing and has that mean ε, and the sunlight is AM1.5G. The sphere is far smaller than the wavelength, and a value for a range is a mean over photon energy. The dip is the lowest clear local minimum from 390 to 750 nm, and its place is only rough.", "r²SCAN puts the filled d bands of Au too high, so any transitions from them begin too low, in a true metal by some tenths of an eV.", "The lowest plasmon is taken as the first energy at which ε₁ rises through zero with an ε₂ under 2, or under 5 if that zero is sharp. The strongest peak of energy loss can lie far higher."], "structure": {"cell": {"a": 4.709, "c": 10.231}, "sites": [["Ba", "2g", 0, 0.5, 0.2419], ["Au", "1a", 0, 0, 0], ["Au", "1b", 0.5, 0.5, 0], ["Au", "2g", 0, 0.5, 0.6181], ["Zn", "1c", 0.5, 0.5, 0.5], ["Zn", "2g", 0, 0.5, 0.8783], ["Al", "1d", 0, 0, 0.5]], "relaxed_in": "r²SCAN", "starting_structure": "a calculated one from the Alexandria database"}, "values": {"unscreened_plasma_energy_of_free_electrons_eV": 3.99, "least_unscreened_plasma_energy_over_polarisations_eV": 3.28, "polarisation_of_plasmon_and_onset": "across c", "lowest_plasmon_eV": 7.96, "interband_onset_eV": null, "reflectance_percent": {"450 nm": 66, "550 nm": 61, "633 nm": 66, "650 nm": 67}, "permittivity_at_633_nm": {"ε1": -11, "ε2": 17}, "dip_in_reflectance": {"wavelength_nm": 560, "reflectance_percent": 60}, "interband_ε2": {"0.5 eV": 94, "0.75 eV": 51, "1 eV": 39, "1.25 eV": 26, "1.5 eV": 23, "2 eV": 16, "3 eV": 7.1, "5 eV": 5.3}, "plasmonic_quality_−ε1/ε2_at_633_nm": 0.63, "colour_CIELAB": {"L*": 83, "a*": 1, "b*": -2, "C*": 3}, "sunlight_absorbed_by_an_opaque_piece_percent": 33, "daylight_through_a_10_nm_film_percent": 25, "width_of_hyperbolic_range_eV": 0.0, "absorption_of_a_small_sphere_in_water_um2_per_um3": {"400 to 700 nm": 20, "700 to 1350 nm": 4.9}, "mean_interband_ε2_from_800_to_2500_nm": 42}, "ground_state": {"method": "r²SCAN", "program": "dft", "energy_above_hull_meV_per_atom": 28, "magnetic_order": "none"}, "notes_on_the_results": {"notes": ["The free electrons' plasma energy is 3.99 eV (4.3 across c and 3.3 along c). The plasmon is given for light polarised across c, where the crystal conducts best. That polarisation's ε₁ first rises through zero at 4.25 eV, but with an ε₂ of 3.3 that is too damped to count as a plasmon. With such a loss a zero counts only if its width is under a fifth of its energy, and this one's width is 1.29 eV. The lowest zero that is sharp, or has little loss, is the plasmon at 7.96 eV. By axis, the lowest plasmons are: 7.96 eV (a zero at 4.25 eV is too damped) across c and none under 8 eV (a zero at 0.40 eV is too damped) along c.", "Up to 8 eV, the mean ε₂ of the transitions between bands has a local peak of 5.9 at 5.2 eV. For light polarised across c, the ε₂ of the transitions between bands is already over 1 at 0.3 eV, the lowest energy that is looked at, so no onset is given. A clear window, in which it stays under 1 just above the plasmon, is looked for only where the plasmon lies under 5 eV.", "Between 0.5 and 5 eV, a small sphere of it in water absorbs with its most prominent peak at 3.66 eV, where its cross-section for each volume is 108 μm² per μm³ and ε is −3.4 + 3.3i for the polarisation that absorbs most. The sphere's plasmon needs ε₁ near −3.5 and a small ε₂.", "From 4.79 eV to 5.39 eV, ε₁ is negative for one polarisation and positive for another, and that is the widest of several such stretches. But to count as hyperbolic it has to be larger in size than ε₂ in both, and no such range is 0.05 eV wide. Within that stretch it comes nearest at 5.24 eV, where ε is −0.96 + 5.4i across c and 1.3 + 6.9i along c."]}, "run_times": {"this_property": ["r²SCAN single point with independent-particle optics (10 atoms, 294 k-points, 147-point k-mesh for the optics, 144 bands, k·p interpolation between the k-points): 85 s on 4 vCPUs (AMD EPYC)."]}}